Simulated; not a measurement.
{"formula": "VCo2Ni2", "space_group": "C2/m", "property": "relaxed structure and formation energy", "method": {"name": "r²SCAN", "program": "dft", "known_error": "On magnetic metals in our tests, it missed measured formation enthalpies by 0.08 eV per atom and volumes by 2% on average. Its competing phases and elements may have used any of our builds. Put on one zero, their energies agreed within 0.13 meV per atom in nine of ten, but about one magnetic run in fifty ended in another state."}, "notes": ["A learned potential took the relaxation's first steps, and DFT finished it. No distortion of lower symmetry was looked for, except any that an order of spins or orbitals brings, so the crystal may be unstable against one.", "The hull is built from a list of measured and predicted phases of these elements, in the same method. Most of those were relaxed by a learned potential and then loosely by DFT, which in a few left the potential's cell as it was.", "In our tests the cohesive energies of 22 transition metals missed by 0.4 eV per atom on average, and a compound carries its elements' errors in proportion.", "The states at the Fermi level are averaged over about 0.1 eV.", "The formation energy is relative to bcc V, ferromagnetic fcc Co (lower in r²SCAN than its usual form) and ferromagnetic fcc Ni.", "Our list of phases has no other structure of this formula, so none was compared.", "r²SCAN puts the magnetic metals Cr, Fe and Co too low in energy beside many of their compounds, so one that has been made can seem unstable, most of all where that element is among its competing phases. In our tests, the formation energies of CoSb, Co₂P, Zr₂Co, HfCo₂, FeGe, FeSi and Cr₃Si lay about 0.1 to 0.2 eV per atom above measured ones, but those of Pt's alloys with Cr or Fe (CrPt₃, FePt, FePt₃ and Fe₃Pt) lay about as far below.", "r²SCAN can give a metal moments that are too large, or that the real one lacks, and can choose the wrong order."], "structure": {"cell": {"a": 7.671, "b": 3.592, "c": 5.43, "beta": 132.53}, "sites": [["V", "2a", 0, 0, 0], ["Co", "4i", 0.406, 0, 0.2135], ["Ni", "4i", 0.2005, 0, 0.6027]], "relaxed_in": "r²SCAN", "before_relaxation": {"source": "a calculated one from the Alexandria database", "space_group": "C2/m", "cell": {"a": 7.871, "b": 3.547, "c": 5.57, "beta": 134.02}, "sites": [["V", "2a", 0, 0, 0], ["Co", "4i", 0.3997, 0, 0.205], ["Ni", "4i", 0.1999, 0, 0.6002]]}}, "values": {"formation_energy_eV_per_atom": -0.059, "energy_above_hull_meV_per_atom": 81, "cohesive_energy_eV_per_atom": 4.75, "band_gap_eV": 0.0, "states_at_fermi_level_per_eV_per_atom": 0.95, "unenhanced_sommerfeld_coefficient_mJ_per_K2_per_mol_of_atoms": 2.24, "density_g_per_cm3": 8.62, "volume_Å3_per_atom": 11.03, "magnetic_order": "ferrimagnetic", "kind_of_order_is_decided_in_this_method": true, "net_moment_μB_per_formula_unit": 3.57, "dimensions_of_bonding": 3, "is_polar": false, "nearest_neighbours_Å": {"Co–Co": 2.39, "Co–Ni": 2.45, "V–Co": 2.48}, "neighbours": {"V": "6 Co (2 at 2.48 and 4 at 2.49 Å) and 6 Ni (2 at 2.50 and 4 at 2.54 Å) [cuboctahedron]", "Co": "3 Co (1 at 2.39 and 2 at 2.61 Å), 6 Ni at 2.45 to 2.53 Å and 3 V (1 at 2.48 and 2 at 2.49 Å) [cuboctahedron]", "Ni": "6 Co at 2.45 to 2.53 Å, 3 Ni (1 at 2.46 and 2 at 2.49 Å) and 3 V (1 at 2.50 and 2 at 2.54 Å) [cuboctahedron]"}, "shortest_distances_of_other_pairs_Å": {"V–V": 3.59}, "lowest_mixture_of_other_formulas": [{"formula": "VNi3", "space_group": "I4/mmm", "share_of_atoms": 0.533, "formation_energy_eV_per_atom": -0.223, "structure_is_from": "the Materials Project"}, {"formula": "Co", "share_of_atoms": 0.333}, {"formula": "VCo", "space_group": "Pm-3m", "share_of_atoms": 0.133, "formation_energy_eV_per_atom": -0.155, "structure_is_from": "the Materials Project"}], "energy_above_that_mixture_meV_per_atom": 81}, "run_times": {"relaxation_and_ground_state": ["The learned potential PET-OMat, first guess at the structure, which DFT may not use (5 atoms): 8 s on 4 vCPUs (Intel Xeon).", "r²SCAN single point (5 atoms, 160 k-points, spin-polarised): 34 s on 4 vCPUs (Intel Xeon).", "r²SCAN relaxation, 3 runs (spin-polarised): from 15 s (10 atoms, 336 k-points, 4 steps) to 93 s (10 atoms, 350 k-points, 15 steps) on 16 vCPUs, summing to 2.2 min.", "r²SCAN single point, 5 runs (5 atoms, 864 k-points, light settings): from 9 s to 44 s (spin-polarised) on 4 vCPUs, summing to 1.9 min.", "r²SCAN single point, 11 runs (spin-polarised): from 7 s (10 atoms, 432 k-points, light settings) to 21 s (10 atoms, 784 k-points) on 16 vCPUs, summing to 2.4 min.", "r²SCAN single point with band energies, 2 runs (5 atoms, 1,620 k-points, bands at 531 k-points, spin-polarised): 15 to 22 s each on 16 vCPUs.", "Together these used 93 vCPU-minutes."]}}